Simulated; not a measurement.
{"property": "capture of carriers at a defect's level", "host": "polar orthorhombic HfO₂", "formula": "HfO2", "space_group": "Pca2_1", "defect": "an interstitial O", "symbol": "O_i", "level": "(0/-1)", "series": ["Capture at the levels of O_i in polar orthorhombic HfO₂", "Capture at the (0/-1) level of O_i in polar orthorhombic HfO₂, alone and with a neighbouring defect", "Capture at the (0/-1) level of interstitials in polar orthorhombic HfO₂", "Capture at the (0/-1) level of interstitial O, in several hosts"], "method": "Every value is calculated by DFT, and not measured, in our plane-wave PAW DFT code. Each is under its method's name: the screened hybrid HSE06; DD-r²SCAN, which is r²SCAN with a share of 1/ε∞ = 0.212 of unscreened exact exchange; the middle-range hybrid HISS; or plain r²SCAN, whose gap is too narrow. The cell has 144 sites, on r²SCAN's lattice, with one mean-value k-point and smooth cutoffs centred on 510 eV (HSE06 and HISS) and 540 eV (DD-r²SCAN and r²SCAN). Each charge's start came from a search of many sites, shapes and spins in r²SCAN and HSE06, on an earlier build. HSE06 relaxed those starts. To find two states that a downhill path joins, one charge's structure is then given the other charge and relaxed. Each method relaxed both states at those spins, and followed each along the line through the minima, with closed shells kept unpolarised. Lower electronic states were searched for at both minima's structures, and not at the other points. The points take a looser SCF tolerance than the default, which moved a test's energy by under 0.2 meV. Where the carrier leaves its orbital on the defect, the difference of the two curves is extended as a straight line. Levels have Kumagai and Oba's correction (Phys. Rev. B 89, 195205), and count from that method's own band edges. The ions beyond the cell are added, as a second vibration that a point charge displaces, to the relaxation energies, Huang–Rhys factors, light, barriers and cross-sections. Cross-sections follow Alkauskas, Yan and Van de Walle (Phys. Rev. B 90, 075202), on each method's anharmonic curves. All take HSE06's electron–phonon coupling with the bands within 26 meV of the edge, uncorrected for the cell's charge, and a point charge's Sommerfeld factor at HSE06's harmonic mean mass. That analysis is by our own code. There is no spin–orbit coupling, dispersion term, vibrational entropy or narrowing of the gap by vibrations.", "lab_check": {"result": "This kind missed most of the marks that were set before it was compared with measurements. Only its levels passed. The figures are HSE06's, mostly for Si, Ge and GaN, and no gate oxide or silicon nitride was checked.", "levels": "Passed in HSE06 and DD-r²SCAN, and missed in the other two. 55 of 57 were found, and missed by 0.13 eV on average (10% of the gap), and by up to 0.67. DD-r²SCAN's missed by 0.13, HISS's by 0.18 and r²SCAN's by 0.28. Differences within a host missed by 0.14 eV, which is 90% of their mean size, though those over 0.2 eV had the right sign in 93% of pairs. The only three in oxides (Ga₂O₃ and ZnO) were all about 0.4 eV too shallow (34 to 71% of their depth). HSE06's gaps of GaN and AlN are 8% too narrow, and the other hybrids' 5 to 16% too wide. Oxides' gaps may be further off.", "relaxation_energies": "Missed. 20 were too large by 0.17 eV on average (53% of the measured mean), as an offset and not a factor, and the other hybrids' were larger still. In GaN about 0.07 eV of that comes from how the measured ones are defined. Changes within a host were good to 28%, and those over 0.1 eV had the right sign in 96% of pairs. Ten phonon energies were 37% too low, largely as they leave out the ions beyond the cell.", "light": "Missed. All 16 energies were too low, by 0.45 eV on average (17%; DD-r²SCAN's missed by 12% and HISS's by 11%) and by up to 1.3 in ZnO, though changes over 0.2 eV within a host all had the right sign. Ten widths in GaN were within 11% on average, but their order was unreliable.", "cross_sections": "Missed badly. 30 of 44 got a value. The 16 that release under three times their relaxation energy were off by a median factor of 10, and by up to 10⁵. The other 14 were off by a median factor of about 6,000, and by up to 10¹⁰ or more, nearly all too low, as were all 7 at attractive centres.", "barriers": "Missed. The cross-sections' own had a value for only 11, which missed by 0.02 eV on average, or as much as their size. Of the 16 classical barriers on the curves, 8 were under 0.1 eV, and the rest were 0.12 to 2.3 eV. So a high barrier or a small cross-section here doesn't show that the real capture is slow."}, "known_error": "A random sample, of 69 levels of 25 defects, was repeated in HSE06 in a cell about twice as large, at one k-point. In gaps over 2 eV the levels moved by 0.3% of the gap on average, the relaxation energies by 1.5% of their mean and the barriers by 5% of theirs. In narrower gaps those were 1.3%, 7% and 27%, the last mostly in a few cases. Cross-sections typically moved under twofold, but at worst by over 10⁵ (in Ge). By the later, fuller set of those repeats, about one in nine distances between the minima, and one in seven Huang–Rhys factors, moved by 10% or more. Searching 26 crossings in all coordinates changed their barriers by about 20% of their mean, and lowered 5 by over 0.1 eV. In a small cell, VASP's HSE06 repeated 172 sums of the two relaxation energies to 0.3% of their mean in the wider gaps, and to 0.5% in the narrower. In one more it ended in another electronic state, and was 55% higher. A barrier that rests on an extended curve is rough. Searching 61 defects again, with three times the random moves, found a lower state at 7 of their 183 stable charges (4%).", "definitions": "Q is the mass-weighted distance along the straight line from the higher charge's minimum (x = 0) to the lower's (x = 1). A charge's relaxation energy is its energy at the other's structure above its own minimum. Its phonon energy is from the cell's curvature along Q about that minimum, and its Huang–Rhys factor counts the phonons in its relaxation. A barrier on the curves is the least classical energy at which the two states meet, with the carrier at its band's edge. Tunnelling or a crossing off the line can make a real activation energy far lower, and a repulsive centre's field adds to it. Marcus's is (released − λ)²/4λ, for the mean relaxation energy λ, where the two are within twofold. A capture is inverted if it releases more than the final charge's relaxation energy. Light's energies are vertical ones, between the level and that band's edge. They're given where they lie in the gap and both charges keep the carrier on the defect, and don't show that it glows. A width is at half height, for a Gaussian. It takes one vibration along the line for all those in the cell, and so is narrower than they would give wherever soft and stiff ones both take part. A cross-section is for direct capture by many phonons alone, into one final structure, and is the coefficient over √(3kT/m), with the density-of-states mass. It leaves out capture through excited or hydrogen-like states, other vibrations, Auger capture and light, so a real one can be far larger. The carrier is taken to be in its band, though many oxides trap holes by themselves. A host's atom between the sites, with an empty site beside it, has sometimes just swung aside by about 1 Å, with its bonds whole. A small v is a vacancy.", "notes_with_values_in_HSE06_unless_they_name_another_method": ["Some of these results are doubtful; see the notes after them."], "band_gap_eV": {"HSE06": 6.09, "DD-r²SCAN": 6.88, "HISS": 6.97, "r²SCAN": 4.94}, "level_above_valence_band_eV": {"HSE06": 2.9, "DD-r²SCAN": 3.16, "HISS": 3.57, "r²SCAN": 1.86}, "distance_between_the_minima_u½Å": {"HSE06": 4.14, "DD-r²SCAN": 4.14, "HISS": 4.16, "r²SCAN": 4.15}, "longest_move_of_an_atom_Å": {"HSE06": 0.42, "DD-r²SCAN": 0.42, "HISS": 0.43, "r²SCAN": 0.4}, "part_of_each_relaxation_energy_from_ions_beyond_the_cell_eV": 0.29, "states": [{"charge": 0, "net_spin_μB": 0, "structure_in_HSE06": "One O lies 0.75 Å from a 3-fold site of O, with 1 O at 1.42 Å and 4 Hf at 2.08 to 2.84 Å. Of the host's other atoms, these have drawn together: O–Hf from 3.42 to 2.76 Å. Of the host's other atoms, these have drawn apart: Hf–O from 2.14 to 2.97 Å.", "relaxation_energy_eV": {"HSE06": 2.86, "DD-r²SCAN": 2.95, "HISS": 3.44, "r²SCAN": 2.1}, "phonon_energy_meV": {"HSE06": 51, "DD-r²SCAN": 51, "HISS": 55, "r²SCAN": 47}, "Huang_Rhys_factor": {"HSE06": 54.0, "DD-r²SCAN": 55.0, "HISS": 61.0, "r²SCAN": 42.0}}, {"charge": -1, "net_spin_μB": 1, "structure_in_HSE06": "One O lies between the sites, with 4 O at 2.00 to 2.53 Å and 3 Hf at 2.06 to 2.32 Å. Of the host's other atoms, these have drawn together: Hf–O from 3.25 to 2.42 Å. Of the host's other atoms, these have drawn apart: Hf–O from 2.14 to 2.88 Å.", "relaxation_is_a_rough_one_from_an_extended_curve_in": "HSE06, DD-r²SCAN, HISS and r²SCAN", "relaxation_energy_eV": {"HSE06": 4.02, "DD-r²SCAN": 4.18, "HISS": 4.51, "r²SCAN": 3.61}, "phonon_energy_meV": {"HSE06": 38, "DD-r²SCAN": 38, "HISS": 39, "r²SCAN": 35}, "Huang_Rhys_factor": {"HSE06": 100.0, "DD-r²SCAN": 110.0, "HISS": 110.0, "r²SCAN": 99.0}}], "electron_capture": {"reaction": "O_i(0) + e⁻ → O_i(-1)", "centre": "neutral", "energy_released_eV": {"HSE06": 3.19, "DD-r²SCAN": 3.71, "HISS": 3.4, "r²SCAN": 3.07}, "barrier_rests_on_an_extended_curve_in": "HSE06, DD-r²SCAN, HISS and r²SCAN", "barrier_on_the_curves_eV": {"HSE06": 0.05, "DD-r²SCAN": 0.01, "HISS": 0.08, "r²SCAN": 0.02}, "Marcus's_barrier_eV": {"HSE06": 0.0, "DD-r²SCAN": 0.0, "HISS": 0.02, "r²SCAN": 0.0}, "absorbed_light_that_frees_the_carrier_eV": {"HSE06": 6.06, "DD-r²SCAN": 6.66, "HISS": 6.84}, "direct_multiphonon_cross_section_at_300_K_cm²": {"HSE06": 3.2e-16, "DD-r²SCAN": 9.8e-16, "HISS": 1.2e-16, "r²SCAN": 8.1e-16}, "its_range_among_the_hybrids_in_decades": 0.9, "in_HSE06": {"coupling_eV_per_u½Å": 0.0081, "coupling_taken_at": "O_i(-1)", "Sommerfeld_factor_at_300_K": 1.0, "coefficient_at_300_K_cm³_per_s": 2.7e-09, "cross_section_cm²": {"150 K": 3.3e-16, "450 K": 3.2e-16}, "its_activation_energy_near_300_K_eV": 0.0}}, "hole_capture": {"reaction": "O_i(-1) + h⁺ → O_i(0)", "centre": "attractive", "energy_released_eV": {"HSE06": 2.9, "DD-r²SCAN": 3.16, "HISS": 3.57, "r²SCAN": 1.86}, "barrier_on_the_curves_eV": {"HSE06": 0.0, "DD-r²SCAN": 0.01, "HISS": 0.0, "r²SCAN": 0.02}, "Marcus's_barrier_eV": {"HSE06": 0.02, "DD-r²SCAN": 0.01, "HISS": 0.01, "r²SCAN": 0.09}, "emitted_light_eV": {"DD-r²SCAN": 0.21, "HISS": 0.13}, "no_cross_section": "No usable electron–phonon coupling was obtained."}, "agreement_between_methods": {"the_level_lies": {"in the gap's lower half": "HSE06, DD-r²SCAN and r²SCAN", "in the gap's upper half": "HISS"}, "the_lower_barrier_on_the_curves_is": {"the hole's": "HSE06 and HISS", "neither, within 0.05 eV or both too high": "DD-r²SCAN and r²SCAN"}, "the_electron's_capture_is": {"not inverted": "HSE06, DD-r²SCAN, HISS and r²SCAN"}, "the_hole's_capture_is": {"inverted": "HSE06, DD-r²SCAN and HISS", "not inverted": "r²SCAN"}, "range_of_λ_among_the_hybrids_as_percent_of_its_mean": 15}, "atoms_in_HSE06": {"orbital_that_takes_the_carrier": "By Löwdin's projections at x = 0.5 and one k-point, which can make like atoms differ, it has 42% on O1 (mostly p) and 38% on O2 (mostly p), and 1% on the half of the atoms that is furthest from the defect.", "bonds_and_near_distances_that_change_most_Å_from_0_to_-1": ["O2–O1 1.420 → 1.999", "O2–Hf4 2.756 → 2.323", "Hf3–O1 2.728 → 2.416", "Hf2–O5 2.356 → 2.483", "Hf2–O8 2.120 → 2.218", "Hf1–O2 2.975 → 3.071"], "columns": "atom | place at x = 0, in Å from the defect's middle | move to x = 1, in Å | moments at x = 0 and 1, in μB | Bader charges likewise", "nearest_atoms": ["O1 | 0.00 0.00 0.00 | 0.12 -0.18 -0.16 | 0.00 0.52 | -0.72 -1.01", "O2 | 0.13 0.45 1.34 | -0.18 0.25 0.29 | 0.00 0.35 | -0.74 -1.12", "Hf1 | -0.46 1.49 -1.39 | 0.02 -0.06 0.06 | 0.00 0.00 | 2.76 2.78", "Hf2 | -0.82 -1.38 1.43 | 0.06 0.16 0.00 | 0.00 0.00 | 2.77 2.77", "O3 | 1.31 0.41 -2.06 | 0.03 0.01 -0.05 | 0.00 0.02 | -1.37 -1.36", "O4 | -1.38 -0.22 -2.05 | -0.04 0.02 -0.06 | 0.00 0.03 | -1.37 -1.37", "O5 | 0.84 -2.37 0.09 | 0.06 -0.09 -0.02 | 0.00 0.01 | -1.38 -1.37", "O6 | -2.53 -0.33 0.68 | 0.01 0.04 -0.03 | 0.00 0.00 | -1.38 -1.38", "Hf3 | 2.13 -1.24 -1.17 | -0.04 0.03 0.04 | 0.00 0.01 | 2.79 2.79", "O7 | 0.82 2.61 0.04 | -0.01 0.02 0.01 | 0.00 0.00 | -1.40 -1.41", "Hf4 | -0.41 1.39 3.88 | 0.02 -0.01 -0.05 | 0.00 0.03 | 2.79 2.78", "O8 | -2.01 -2.68 2.61 | 0.01 0.03 -0.01 | 0.00 0.00 | -1.40 -1.40"]}, "curves_in_HSE06": {"columns": "x | Q in u½Å | the cell's energy in eV above its own minimum, of O_i(0) | of O_i(-1). Brackets mark a point that the curve leaves out, as one charge's electrons are changing their state there or before it, and a dash one that wasn't obtained.", "points": ["-0.60 | -2.46 | 2.621 | –", "-0.46 | -1.88 | 1.426 | –", "-0.31 | -1.30 | 0.625 | –", "-0.19 | -0.77 | 0.203 | (3.427)", "0.00 | 0.00 | 0.000 | (3.197)", "0.25 | 1.03 | 0.275 | 2.065", "0.50 | 2.07 | 0.930 | 0.858", "0.75 | 3.10 | 1.749 | 0.195", "1.00 | 4.14 | 2.571 | 0.000", "1.21 | 4.99 | 3.181 | 0.114", "1.48 | 6.12 | (3.878) | 0.568", "1.77 | 7.34 | (4.608) | 1.379", "2.09 | 8.63 | – | 2.678"]}, "host_crystal": {"primitive_cell_Å": ["0.0000 5.0301 0.0000", "0.0000 0.0000 5.0588", "5.2461 0.0000 0.0000"], "supercell_matrix": [[-2, 1, -1], [1, -2, -1], [-1, -2, 1]], "nearest_image_Å": 12.4, "means_over_directions_in_r²SCAN": {"optical_permittivity": 4.71, "static_permittivity": 21.6, "mean_longitudinal_optical_phonon_meV": 81}, "masses_of_one_band_and_valley_in_HSE06": {"electron": {"density_of_states": 1.9, "harmonic_mean": 1.8}, "hole": {"density_of_states": 3.5, "harmonic_mean": 1.9}}}, "notes_on_the_results": {"notes_with_values_in_HSE06_unless_they_name_another_method": ["At the other charge's structure O_i(0) has a lower electronic state than the one whose values are given: by 0.18 eV in HSE06 (net spin 0 μB), 0.34 eV in DD-r²SCAN (net spin 0 μB), 0.43 eV in HISS (net spin 0 μB) and 0.05 eV in r²SCAN (net spin 0 μB).", "O_i(-1) is never the lowest charge (a negative U), by at least 0.53 eV: 0 and -2 are equal at 2.37 eV from the valence band's edge."]}, "run_times": ["HSE06 relaxation and search for lower electronic states in our DFT code, 3 runs (145 atoms): 28 to 32 s each on one H100.", "HSE06 in our DFT code: both charges' relaxations, the points of both curves, and the searches for lower electronic states (145 atoms): 251 s on one H100.", "HSE06 relaxation of the perfect supercell, and band edges in the primitive cell, in our DFT code (144 atoms): 20 s on one H200.", "HSE06 electron–phonon couplings with the band edges in our DFT code (145 atoms): 127 s on one H100.", "DD-r²SCAN in our DFT code: both charges' relaxations, the points of both curves, and the searches for lower electronic states (145 atoms): 318 s on one H100.", "DD-r²SCAN relaxation of the perfect supercell, and band edges in the primitive cell, in our DFT code (144 atoms): 23 s on one H200.", "HISS in our DFT code: both charges' relaxations, the points of both curves, and the searches for lower electronic states (145 atoms): 368 s on one H100.", "HISS relaxation of the perfect supercell, and band edges in the primitive cell, in our DFT code (144 atoms): 46 s on one H200.", "r²SCAN in our DFT code: both charges' relaxations, the points of both curves, and the searches for lower electronic states (145 atoms): 1,344 s on 32 vCPUs (AMD EPYC 9755).", "r²SCAN relaxation of the perfect supercell, and band edges in the primitive cell, in our DFT code (144 atoms): 34 s on 32 vCPUs (AMD EPYC)."]}